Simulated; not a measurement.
{"formula": "MgMnPd6", "space_group": "P4/mmm", "property": "orbital make-up of the electronic states", "method": {"name": "r²SCAN, with Löwdin's projections of the states", "program": "our DFT code", "known_error": "In our tests on 61 crystals, our DFT code and VASP agreed within 0.05 eV on a centre and 1 point on a share nine times in ten, but another choice of orbitals often changes a share by 10 to 60% of itself, and typically moves a centre by 0.1 eV, or by 0.3 for an early metal's d and 0.7 for a metal's p."}, "notes": ["Our DFT code projects the states on free atoms' orbitals, made orthogonal by Löwdin's method, and our own script averages over energy, so counts and shares are approximate.", "A shell's centre is the mean energy of the middle 80% of its filled states, over all its element's atoms, and its marks are the means around their 10% and 90% points. Its count includes its share of the bonds, so a formally empty shell has one too.", "Energies are from the Fermi level, and states are counted down to −12 eV. A shell may have gaps between its marks, so its centre is a mean and needn't be a level. Weight in a distant band can pull a mark far out, and the centre too.", "Densities of states are of both spins, and are converged to about 5%, except beside narrow peaks and in dips. Those at the Fermi level are averaged over about 0.1 eV, so beside a steep edge they take in its tail.", "The rest of the states lies in shells that aren't named, such as most elements' outer s, or in no orbital, as between the atoms. Most metals' empty p shells aren't projected on, so their neighbours' counts and shares take in part of that weight.", "The remaining notes are on the crystal's structure and ground state.", "r²SCAN can give a metal moments that are too large, or that the real one lacks, and can choose the wrong order."], "values": {"filled_shells": {"Mn 3d": {"electrons_per_atom": 5.4, "centre_eV": -2.98, "lower_mark_eV": -4.7, "upper_mark_eV": -1.1}, "Pd 4d": {"electrons_per_atom": 9.4, "centre_eV": -2.64, "lower_mark_eV": -4.5, "upper_mark_eV": -0.8}}, "states_at_the_fermi_level_per_eV_per_atom": 0.85, "mean_states_per_eV_per_atom_in_ranges_from_the_fermi_level": {"−1.5 to 0 eV": 1.37, "−0.3 to 0 eV": 1.02, "0 to 0.3 eV": 0.63, "0 to 1.5 eV": 0.32}, "shares_at_the_fermi_level_percent": {"Pd 4d": 80, "Mn 3d": 3, "the rest": 17}, "states_at_the_fermi_level_per_eV_per_atom_of_its_element": {"Mn 3d": 0.21, "Pd 4d": 0.91}}, "structure": {"cell": {"a": 3.914, "c": 7.843}, "sites": [["Mg", "1a", 0, 0, 0], ["Mn", "1b", 0, 0, 0.5], ["Pd", "1c", 0.5, 0.5, 0], ["Pd", "1d", 0.5, 0.5, 0.5], ["Pd", "4i", 0, 0.5, 0.253]], "relaxed_in": "r²SCAN", "starting_structure": "a calculated one from the Alexandria database"}, "ground_state": {"method": "r²SCAN", "program": "our DFT code", "energy_above_hull_meV_per_atom": 5, "magnetic_order": "antiferromagnetic"}, "notes_on_the_results": {"notes": ["Within 1.5 eV of the Fermi level the density of states, per eV and atom and averaged over about 0.1 eV, is highest (2.31) at the lower end of that range. Within 1.5 eV of the Fermi level it is lowest (0.17) at the upper end of that range."]}, "run_times": {"this_property": ["Our DFT code, r²SCAN single point with density of states (16 atoms, 243 k-points, 1,445-point k-mesh for the density of states, spin-polarised): 61 s on 16 vCPUs (AMD EPYC)."]}}